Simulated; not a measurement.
{"formula": "Ba3Ti2S7", "space_group": "Cmmm", "property": "effective masses", "method": {"name": "r²SCAN+rVV10 without spin–orbit coupling or phonons, as the bare bands' conductivity masses, averaged over each edge's carriers at 300 K", "program": "The DFT code and BoltzTraP2 26.3.1"}, "notes": ["A carrier's mass is the harmonic mean over directions.", "The distance to the next band is the least at one k-point, among the states within 0.1 eV of the edge.", "Values are capped at 50 mₑ. A heavier mass is only rough, and the interpolation's noise can make it far too light.", "Coordinates of k are in the reciprocal axes of the conventional cell."], "caution": "Some of these results are doubtful; see the notes after them.", "values": {"electron_mass_mₑ": 0.24, "electron_masses_by_direction_mₑ": {"along c": 0.14, "along a": 0.18, "along b": "over 50"}, "electron_density_of_states_mass_mₑ": 0.73, "effective_density_of_conduction_states_at_300_K_per_cm3": 1.6e+19, "conduction_bottom_at": "zone-boundary point k = (0, 1, 0)", "distance_to_the_next_conduction_band_eV": 0.0, "hole_mass_mₑ": 1.8, "hole_masses_by_direction_mₑ": {"along a": 0.93, "along b": 1.9, "along c": 11}, "hole_density_of_states_mass_mₑ": 6.8, "effective_density_of_valence_states_at_300_K_per_cm3": 4.5e+20, "valence_top_at": "zone-boundary point k = (0.5, 0.5, 0)", "distance_to_the_next_valence_band_eV": 0.0}, "structure": {"cell": {"a": 4.858, "b": 24.944, "c": 4.679}, "sites": [["Ba", "2a", 0, 0, 0], ["Ba", "4i", 0, 0.1822, 0], ["Ti", "4j", 0, 0.3991, 0.5], ["S", "2c", 0.5, 0, 0.5], ["S", "4i", 0, 0.4021, 0], ["S", "4j", 0, 0.0956, 0.5], ["S", "4j", 0, 0.3028, 0.5]], "relaxed_in": "r²SCAN+rVV10", "starting_structure": "a calculated one from the Alexandria database"}, "ground_state": {"method": "r²SCAN+rVV10", "program": "dft", "energy_above_hull_meV_per_atom": 79, "magnetic_order": "none"}, "notes_on_the_results": {"notes": ["Electrons, whose edge lies at the zone-boundary point k = (0, 1, 0): 0.14 mₑ along c, 0.18 along a and 690 along b, with a harmonic mean of 0.24. Their density-of-states mass, with all bands and valleys, is 0.73 mₑ. At the edge's own wavevector, the next band lies 0.04 eV higher. Among the states within 0.1 eV of the edge, that vertical distance falls to zero.", "HSE06 puts the valence top near k = (0, 0, 0.07), so the holes' masses may differ from these.", "With spin–orbit coupling the valence top is at Γ, so the holes' masses may differ from these.", "The gap of these bands, 0.13 eV, is well under HSE06's with spin–orbit coupling, 0.58, so a light band's mass is probably too light.", "The remaining notes are on the crystal's structure and ground state.", "Another structure of this formula, one built by analogy with a form of Ba₃Zr₂S₇, in space group I4/mmm, lies 54 meV per atom below the crystal.", "In r²SCAN+rVV10, a gap as narrow as this crystal's is often half the real one, or less."], "on_the_method": {"known_error": "These bands' gap is far from HSE06's, which our tests don't cover, and a light band's mass can then be off by a factor of two or more."}}, "run_times": {"this_property": ["r²SCAN+rVV10 single point with band energies, 6 runs (12 atoms, 80 k-points): from 8 s (bands at 250 k-points) to 30 s (bands at 320 k-points) on 16 vCPUs, summing to 91 s.", "r²SCAN+rVV10 single point with band energies (12 atoms, 80 k-points, bands at 1 k-point): 15 s on 4 vCPUs (Intel Xeon).", "BoltzTraP2, band interpolation and Boltzmann transport (12 atoms, 6 bands, 789 irreducible k-points): 31 s on 4 vCPUs (AMD EPYC).", "Together these used 27 vCPU-minutes."]}}